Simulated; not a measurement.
{"formula": "CoNi3Cu2", "space_group": "P-3m1", "property": "magnetic moments under pressure", "method": {"name": "r²SCAN, from cells of slightly less and more volume with the shape and atoms relaxed, at 0 K", "program": "dft", "known_error": "In our tests of r²SCAN on three strongly magnetic metals, the net moment's fall with pressure was within 12% of the measured one in two of them, but three times too small in YFe₂, and in 29 crystals whose d ln m/d ln V was 1 or more, another meta-GGA found no magnetic order in half, and typically differed by a factor of two in the rest."}, "notes": ["The remaining notes are on the crystal's structure and ground state.", "r²SCAN puts the magnetic metals Cr, Fe and Co too low in energy beside many of their compounds, so one that has been made can seem unstable, most of all where that element is among its competing phases.", "r²SCAN can give a metal moments that are too large, or that the real one lacks, and can choose the wrong order."], "caution": "The crystal's structure or ground state is in some doubt; see the notes after the results.", "values": {"log_moment_slope_with_log_volume": 0.59, "hydrostatic_bulk_modulus_GPa": 194}, "structure": {"cell": {"a": 4.957, "c": 6.147}, "sites": [["Co", "2d", "1/3", "2/3", 0.3424], ["Ni", "6i", 0.167, 0.833, 0.6628], ["Cu", "1a", 0, 0, 0], ["Cu", "3e", 0.5, 0, 0]], "relaxed_in": "r²SCAN", "starting_structure": "a calculated one from the Alexandria database"}, "ground_state": {"method": "r²SCAN", "program": "dft", "energy_above_hull_meV_per_atom": 59, "magnetic_order": "ferromagnetic", "kind_of_order_is_decided_in_this_method": false}, "notes_on_the_results": {"notes": ["With 2% less and more volume (steps of 0.02 in ln V), and the shape and atoms relaxed, in the same magnetic order, the pressure changes by +4.07 and −3.69 GPa, which is a bulk modulus of 194 GPa. Each 1% of volume changes a by 0.32% and c by 0.35%.", "The integral of the spin density's size, which is 0.78 μB per atom, changes by −1.18% when squeezed and by +1.19% when stretched, so d ln m/d ln V is 0.59. The net moment changes by −0.036 and +0.037 μB per formula unit.", "The remaining notes are on the crystal's structure and ground state.", "The magnetic order is undecided, since the lowest states are too close to rank with confidence."]}, "run_times": {"this_property": ["r²SCAN relaxation in a fixed cell, 5 runs (12 atoms, 800 k-points, spin-polarised): from 19 s (3 steps) to 43 s (1 step) on 16 vCPUs, summing to 2.5 min."]}}